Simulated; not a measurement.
{"formula": "Sc6As2PSe3", "space_group": "C2/m", "property": "Bader charges", "method": {"name": "r²SCAN, with Bader's analysis of the density", "program": "our DFT code", "known_error": "In our tests on over 100 crystals, our DFT code's and VASP's mean charges of an element differed by 0.01 e in the median, and by about 0.3 e at most, in perchlorates, where our DFT code's match a calculation with all the electrons."}, "notes": ["A Bader charge is not an oxidation state: in a salt it's usually smaller, and in an alloy it also counts how the atoms share the space.", "Our own script averages the atoms' charges, and gives any maximum of the density on a bond between two like atoms of a non-metal or metalloid to those atoms.", "Electrons between the atoms, as in an electride, count as an atom's unless the density has a maximum there."], "structure": {"cell": {"a": 16.838, "b": 3.836, "c": 7.736, "beta": 103.83}, "sites": [["Sc", "4i", 0.1588, 0, 0.0866], ["Sc", "4i", 0.1686, 0, 0.5745], ["Sc", "4i", 0.4978, 0, 0.7688], ["As", "4i", 0.3333, 0, 0.6673], ["P", "2a", 0, 0, 0], ["Se", "2c", 0, 0, 0.5], ["Se", "4i", 0.3323, 0, 0.1669]], "relaxed_in": "r²SCAN", "starting_structure": "a calculated one from the Alexandria database"}, "values": {"mean_charges_e": {"Sc": 1.65, "As": -1.81, "P": -1.97, "Se": -1.44}, "mean_basin_volumes_Å3": {"Sc": 11.2, "As": 29.5, "P": 27.9, "Se": 29.6}}, "ground_state": {"method": "r²SCAN", "program": "our DFT code", "energy_above_hull_meV_per_atom": 8, "magnetic_order": "none"}, "run_times": {"this_property": ["Our DFT code, r²SCAN single point with Bader charges (12 atoms, 392 k-points): 15 s on 16 vCPUs (AMD EPYC)."]}}